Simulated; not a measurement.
{"formula": "Hf2CuBi3", "space_group": "P-4m2", "property": "band gap", "method": {"name": "HSE06, without phonons or spin–orbit coupling", "program": "dft", "known_error": "In our tests HSE06 closed several narrow gaps, of up to 0.3 eV, and an optical one of 0.75 eV. A zero can also be false where the real crystal has a lower symmetry."}, "structure": {"cell": {"a": 4.024, "c": 8.718}, "sites": [["Hf", "2g", 0, 0.5, 0.2607], ["Cu", "1a", 0, 0, 0], ["Bi", "1b", 0.5, 0.5, 0], ["Bi", "2g", 0, 0.5, 0.6274]], "relaxed_in": "r²SCAN", "starting_structure": "a calculated one from the Alexandria database"}, "values": {"band_gap_eV": 0.0, "band_gap_with_spin_orbit_eV": null}, "ground_state": {"method": "r²SCAN", "program": "dft", "energy_above_hull_meV_per_atom": 104, "band_gap_eV": 0.0, "band_gap_with_spin_orbit_eV": 0.0, "magnetic_order": "none"}, "notes_on_the_results": {"notes": ["HSE06 with spin–orbit coupling wasn't run, since so plain a metal would have no gap with it either."]}, "run_times": {"this_property": ["HSE06 single point with band energies (6 atoms, 147 k-points, bands at 10 k-points): 32 s on 16 vCPUs (Intel Xeon)."]}}